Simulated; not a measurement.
{"step": "SiCl3N(CH3)2* → SiCl2N(CH3)2* + Cl*", "face": "ScSi(010)", "about": "Part of a network of reactions for the thermal atomic layer deposition of ScSi on itself. The slab was cut from the crystal at rev-vdW-DF2's lattice (a = 3.975, b = 9.870, c = 3.658 Å), and is 7.6 Å thick, with its lowest 50% of atoms held and Sc and Si outermost. In rev-vdW-DF2 it had the lowest surface energy of 26 endings of 9 low-index faces that aren't polar, each in its smallest cell, at chemical potentials midway between those of the film's equilibria with its two neighbouring solids. In rev-vdW-DF2's tests of this slab with Cl, CO and an adatom, a finer k-mesh than the energies' moved an energy of adsorption by up to 0.01 eV (0.6%), a wider cell (where the site was the same) by 0.007 eV (0.3%), and more held layers by 0.02 eV (1.1%), where the percentages are of those energies' mean size. Its low work function can bring the program's warning of density in the vacuum, but 7.5 Å more vacuum moved the energies of HN(CH₃)₂, CH₃ and Br by at most 0.001 eV (0.1% of their binding).", "method": "Plane-wave PAW DFT in our DFT code. rev-vdW-DF2 made the structures and vibrations, from starts that learned potentials proposed, and r²SCAN+rVV10, optB88-vdW and RPBE are single points on those structures. optB88-vdW is close kin to rev-vdW-DF2, so their agreement shows little, and RPBE has no dispersion, so it binds large fragments too weakly. A star marks what is adsorbed. Each fragment is alone in its cell on a clean face, where a film that grows is crowded and rough. Energies are electronic, with no zero-point energy unless they say so. The slab is Sc32Si32, with its lowest 32 atoms held, in a cell of 1.16 nm² by 27.5 Å, with a dipole correction. Its k-mesh is 2×2 shifted for structures and 3×3 for energies, which are extrapolated from a Gaussian smearing of 0.2 eV. Each energy had a search for lower electronic states. rev-vdW-DF2's also tested for a magnet, and the other methods have spin only where it found one. Wavenumbers are with the slab held still, so by the reduced mass the stretch of a bond to one of its atoms is too low, by up to about half where that atom is much the lighter. Reactants and products are each at their lowest found, and apart, from runs that aren't among those timed here. For a metal complex that any cycle doses, a whole silane, H2, O2, O3 and N2O, that is only among the forms in which it lands from the gas. Free molecules and solids were relaxed in rev-vdW-DF2 too, in cells and meshes of their own, and each method has one cutoff for them and the slab. Atoms count as bonded within 1.22 times the sum of their covalent radii plus 0.1 Å, and hollows of different stacking aren't told apart.", "search": "The learned potential PET-MAD began 18 scans and 40 guesses with the bonds half made, and refined the lowest, which it also tried at 24 other places. Another learned potential climbed from 32 copies of the lowest tops. DFT tried 2 of the lowest paths, and a lower one may exist. Moves between sites and conformers are taken to be faster than the step. One calculator jumped between all these structures, which is the likely cause of any warning on its trajectory's energy.", "known_errors": ["Against 15 barriers of small molecules on Ru, Rh, Ir and NiAl, derived from measurements (three are those of functionals that match molecular beams, one of them RPBE), the mean absolute error was 0.41 eV (46% of the mean size) in rev-vdW-DF2, 0.50 (55%) in r²SCAN+rVV10, 0.35 (39%) in optB88-vdW and 0.16 (18%) in RPBE. On average rev-vdW-DF2 put the 7 from the gas 0.56 eV (77%) too low, the 5 splittings on the surface 0.29 eV (31%) too low and the 3 recombinations 0.28 eV (22%) too high. In rev-vdW-DF2, 29 differences between them of over 0.2 eV (0.87 on average) were 58% off, and 86% had the right sign. So rev-vdW-DF2 missed our pass mark (0.2 eV and 25%, with differences under 50% off and 85% right in sign). RPBE met it. Trends between faces are barely tested. No measured case had a halogen, a precursor or a large ligand, or was on Mo or a silicide.", "A random 162 steps were searched again on PET-MAD alone, about three times as hard and from another seed. In rev-vdW-DF2 its top was over 0.1 eV lower (about 14% of a typical barrier) in 24, and that much higher in 11. Only 10 of the lower ones were converged saddles that lead to the products, and those were at most 0.5 eV lower.", "As a test of the program alone, VASP made r²SCAN+rVV10 single points on the same structures for 1099 steps of smaller fragments without spin. Its barriers differed from our DFT code's by a mean 0.004 eV (0.6% of their mean size), and by at most 0.03."], "outcome": "On the lowest proposed path DFT found no saddle, and its start relaxed straight to the products. The top is no stationary point: DFT relaxed it with its reacting coordinates held where PET-MAD's path was highest, and with springs on any other bond within the adsorbate that was about to part. Its distances from the slab were held too, as a first relaxation slid away from that point or was otherwise unsound.", "reaction_energy_eV": {"rev-vdW-DF2": -3.01, "r²SCAN+rVV10": -3.02, "optB88-vdW": -3.07, "RPBE": -2.9, "range": "0.17 eV, 6% of their mean size (0.06 eV without RPBE)", "signs": "agree"}, "in_rev-vdW-DF2": {"apart": {"SiCl3N(CH3)2*": "Cl to 1 Sc (×2)", "SiCl2N(CH3)2*": "N to 1 Sc; Si to 2 Sc and 1 Si; Cl to 2 Sc", "Cl*": "Cl to 2 Sc"}, "along_the_path": {"top": {"eV_against_the_top_on_the_structures_mesh": 0.0, "parting_Si10–Cl11_Å": 2.11, "bonded": "N to 1 Sc; Cl to 1 Sc (×2)"}, "after": {"eV_against_the_top_on_the_structures_mesh": -2.33, "parting_Si10–Cl11_Å": 3.58, "bonded": "N to 1 Sc; Si to 2 Sc; Cl to 2 Sc (×2)"}}, "at_the_top": {"bonds_to_the_slab_Å": {"N5–Sc(s)": [2.45], "Cl11–Sc(s)": [2.82], "Cl12–Sc(s)": [2.72]}, "own_bonds_Å": {"C1–N5": 1.49, "N5–C6": 1.49, "N5–Si10": 1.83, "Si10–Cl11": 2.11, "Si10–Cl12": 2.4, "Si10–Cl13": 2.09}, "bader_charge_e": -0.89, "bader_charges_e": {"C1": 0.26, "N5": -1.4, "C6": 0.27, "Si10": 2.15, "Cl11": -0.81, "Cl12": -0.7, "Cl13": -0.74}, "work_function_eV": {"clean": 2.93, "with_it": 3.62}, "d_band_centre_of_the_bonded_atoms_when_clean_eV": 1.38, "moment_of_the_cell_μB": 0.92, "largest_move_of_a_slab_atom_Å": 0.15, "wavenumbers_cm-1": "115i 71i 20 27 41 58 70 96 106 129 156 188 190 255 274 275 379 418 439 514 565 866 1002 1073 1088 1132 1207 1379 1406 1420 1433 1442 1450 2884 2899 2941 2956 3020 3037", "structure_Å": "C1 0.00 0.00 3.06; H2 -1.02 0.09 2.65; H3 -0.08 -0.02 4.17; H4 0.44 -0.94 2.71; N5 0.80 1.16 2.60; C6 0.10 2.40 3.06; H7 -0.02 2.39 4.16; H8 -0.90 2.42 2.60; H9 0.66 3.29 2.77; Si10 2.54 1.12 3.20; Cl11 3.13 -0.85 2.72; Cl12 3.45 3.28 2.72; Cl13 2.38 1.31 5.27; Sc(s) 0.76 1.16 0.15; Sc(s) 3.64 -1.54 0.04; Sc(s) 3.21 3.84 0.07"}}, "notes": ["SiCl3N(CH3)2* is taken as it lands from the gas, with no full bond from its Si to the slab. A form with one may be much lower, and may be the one in which it lands on another face.", "Another path has a saddle in rev-vdW-DF2, at +0.37 eV from this top.", "In RPBE the reactant lies above the free molecule at this structure, so that method's rates here mean little.", "The top's structure and vibrations were found without spin. Its single point has spin, which lowers it by 0.05 eV in rev-vdW-DF2.", "In rev-vdW-DF2, r²SCAN+rVV10, optB88-vdW, RPBE the top lies below the reactants or the products, so the barrier is at least the rise to the higher of those."], "run_times": ["a search for a fragment's poses with the learned potential PET-MAD (77 atoms): 686 s on 16 vCPUs (AMD EPYC).", "a search for a step's saddles with the learned potential PET-MAD (77 atoms): 1,773 s on 16 vCPUs (AMD EPYC).", "rev-vdW-DF2 search for a saddle and its ends in our DFT code, with the learned potential PET-MAD choosing the steps, 4 runs (77 atoms): 447 to 1,836 s each on 16 vCPUs (AMD EPYC, Intel Xeon).", "rev-vdW-DF2 relaxation of a slab in our DFT code (64 atoms): 66 s on 16 vCPUs (Intel Xeon).", "rev-vdW-DF2 single point on a slab in our DFT code, with a search for lower electronic states, 3 runs (64 to 77 atoms): 44 to 624 s each on 16 vCPUs (Intel Xeon).", "r²SCAN+rVV10 single point on a slab in our DFT code, with a search for lower electronic states, 2 runs (64 to 77 atoms): 309 to 544 s each on 16 vCPUs (Intel Xeon).", "optB88-vdW single point on a slab in our DFT code, with a search for lower electronic states, 2 runs (64 to 77 atoms): 57 to 624 s each on 16 vCPUs (Intel Xeon).", "RPBE single point on a slab in our DFT code, with a search for lower electronic states, 2 runs (64 to 77 atoms): 38 to 302 s each on 16 vCPUs (AMD EPYC, Intel Xeon).", "searches for saddles and their ends with a learned potential, and not DFT (77 atoms): 17 s on one shared H100.", "rev-vdW-DF2 relaxation of a held top in our DFT code, with the learned potential PET-MAD choosing the steps (77 atoms): 171 s on 16 vCPUs (Intel Xeon).", "rev-vdW-DF2 force constants of an adsorbate by finite differences in our DFT code, 3 runs (77 atoms): 395 to 672 s each on 16 vCPUs (AMD EPYC, Intel Xeon)."]}